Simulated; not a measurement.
{"formula": "Na2Mn2TiS6", "space_group": "C2/m", "property": "orbital make-up of the electronic states", "method": {"name": "r²SCAN, with Löwdin's projections of the states", "program": "our DFT code", "known_error": "In our tests on 61 crystals, our DFT code and VASP agreed within 0.05 eV on a centre and 1 point on a share nine times in ten, but another choice of orbitals often changes a share by 10 to 60% of itself, and typically moves a centre by 0.1 eV, or by 0.3 for an early metal's d and 0.7 for a metal's p."}, "notes": ["Our DFT code projects the states on free atoms' orbitals, made orthogonal by Löwdin's method, and our own script averages over energy, so counts and shares are approximate.", "A shell's centre is the mean energy of the middle 80% of its filled states, over all its element's atoms, and its marks are the means around their 10% and 90% points. Its count includes its share of the bonds, so a formally empty shell has one too.", "Energies are from the valence-band top, and states are counted down to −12 eV, or −17 for Ti 3d and S 3p. A shell may have gaps between its marks, so its centre is a mean and needn't be a level. Weight in a distant band can pull a mark far out, and the centre too.", "The shares of the highest filled and the lowest empty state are means over any states that are degenerate with them. Those within 0.3 eV can differ, since a flatter band nearby can outweigh that state.", "The rest of the states lies in shells that aren't named, such as most elements' outer s, or in no orbital, as between the atoms. Most metals' empty p shells aren't projected on, so their neighbours' counts and shares take in part of that weight.", "The remaining notes are on the crystal's structure and ground state.", "r²SCAN can choose the wrong magnetic order, or give one to a crystal that really has none."], "caution": "The crystal's structure or ground state is in some doubt; see the notes after the results.", "values": {"filled_shells": {"Mn 3d": {"electrons_per_atom": 5.2, "centre_eV": -3.12, "lower_mark_eV": -4.5, "upper_mark_eV": -1.3}, "Ti 3d": {"electrons_per_atom": 2.5, "centre_eV": null, "lower_mark_eV": null, "upper_mark_eV": -1.2}, "S 3p": {"electrons_per_atom": 4.8, "centre_eV": -2.78, "lower_mark_eV": -4.6, "upper_mark_eV": -0.9}}, "shares_within_0.3_eV_of_the_valence_band_top_percent": {"S 3p": 61, "Mn 3d": 28, "Ti 3d": 7, "the rest": 4}, "shares_within_0.3_eV_of_the_conduction_band_bottom_percent": {"S 3p": 46, "Mn 3d": 31, "Ti 3d": 18, "the rest": 5}, "shares_of_the_highest_filled_state_percent": {"S 3p": 63, "Mn 3d": 23, "Ti 3d": 10, "the rest": 3}, "shares_of_the_lowest_empty_state_percent": {"S 3p": 47, "Mn 3d": 32, "Ti 3d": 16, "the rest": 5}}, "structure": {"cell": {"a": 6.378, "b": 10.301, "c": 7.093, "beta": 109.33}, "sites": [["Na", "4g", 0, 0.1697, 0], ["Mn", "4h", 0, 0.332, 0.5], ["Ti", "2c", 0, 0, 0.5], ["S", "4i", 0.2714, 0, 0.3077], ["S", "8j", 0.2169, 0.1682, 0.7082]], "relaxed_in": "r²SCAN", "starting_structure": "a calculated one from the Alexandria database"}, "ground_state": {"method": "r²SCAN", "program": "our DFT code", "energy_above_hull_meV_per_atom": 1, "magnetic_order": "antiferromagnetic"}, "notes_on_the_results": {"notes": ["Part of Ti 3d lies far down, among the s bands, which pull its lower mark down to −7.9 eV, and can pull its centre too, which comes out at −3.11 eV, so neither is given as a value.", "The remaining notes are on the crystal's structure and ground state.", "Without a U, the gap in r²SCAN of a compound with moments on an open d shell can be several times too narrow."]}, "run_times": {"this_property": ["Our DFT code, r²SCAN single point with density of states (22 atoms, 60 k-points, 480-point k-mesh for the density of states, spin-polarised): 4.2 min on 16 vCPUs (Intel Xeon)."]}}